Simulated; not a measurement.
{"formula": "Ag2GaSnTe4", "space_group": "Fmm2", "property": "Mössbauer parameters", "of": {"nucleus": "119Sn"}, "method": {"name": "r²SCAN+rVV10", "program": "dft", "known_error": "In our tests its isomer shifts missed 27 measured ones by 0.12 mm/s on average, and its splittings were typically a quarter off, and too large for tin(II)."}, "notes": ["The parameters are for atoms at rest. Velocities are for the γ ray of 23.87 keV. The splitting has the sign of eQVzz, for the excited level's tabulated quadrupole moment Q of −132 mb (Stone, IAEA, INDC(NDS)-0833, 2021).", "The isomer shift is against CaSnO₃ or SnO₂, from the density at the nucleus by a straight line that is fitted to the measured shifts of 27 sites. How well it ranks similar crystals hasn't been tested.", "Spin–orbit coupling is left out, which can move the gradients at and beside Sn and Te. In our tests it moved some heavy elements' by next to nothing, and Bi's in Bi₂Se₃ by over half."], "values": {"sites": {"Sn": {"isomer_shift_mm_per_s": 2.85, "quadrupole_splitting_mm_per_s": 0.18, "Vzz_1e21_V_per_m2": -2.12, "asymmetry": 0.35, "Vzz_axis": "along b"}}}, "structure": {"cell": {"a": 8.766, "b": 9.459, "c": 12.51}, "sites": [["Ag", "8b", 0.25, 0.25, 0], ["Ga", "4a", 0, 0, 0.242], ["Sn", "4a", 0, 0, 0.7579], ["Te", "8c", 0, 0.2236, 0.3656], ["Te", "8d", 0.2395, 0, 0.1133]], "relaxed_in": "r²SCAN+rVV10", "starting_structure": "a calculated one from the Alexandria database"}, "ground_state": {"method": "r²SCAN+rVV10", "program": "dft", "energy_above_hull_meV_per_atom": 85, "magnetic_order": "none"}, "notes_on_the_results": {"notes": ["By Löwdin's projections, Sn's valence shell holds 1.68 s and 2.05 p electrons, of which the p orbital along the axis of Vzz holds 0.71 electrons, and the two across it 0.67 each on average. These counts move charge from anions to cations, so they compare only between sites with like neighbours, and to about 0.03 electron. In our tests an imbalance of under 0.2 electron followed the gradient poorly. In a few test crystals an s electron was worth about +3.6 mm/s of shift, and a p electron −0.4."]}, "run_times": {"this_property": ["r²SCAN+rVV10 single point with electric field gradients, 2 runs (8 atoms): 25 s (768 k-points) and 39 s (1,600 k-points) on 16 vCPUs (AMD EPYC).", "r²SCAN+rVV10 single point (8 atoms, 400 k-points): 20 s on 16 vCPUs (AMD EPYC).", "Together these used 22 vCPU-minutes."]}}